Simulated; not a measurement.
{"formula": "VMo2CoP4", "space_group": "P-3m1", "property": "magnetic moments under pressure", "method": {"name": "r²SCAN, from cells of slightly less and more volume with the shape and atoms relaxed, at 0 K", "program": "dft", "known_error": "In our tests of r²SCAN on three strongly magnetic metals, the net moment's fall with pressure was within 12% of the measured one in two of them, but three times too small in YFe₂, and in 29 crystals whose d ln m/d ln V was 1 or more, another meta-GGA found no magnetic order in half, and typically differed by a factor of two in the rest."}, "notes": ["The remaining notes are on the crystal's structure and ground state.", "r²SCAN puts the magnetic metals Cr, Fe and Co too low in energy beside many of their compounds, so one that has been made can seem unstable, most of all where that element is among its competing phases.", "r²SCAN can give a metal moments that are too large, or that the real one lacks, and can choose the wrong order."], "structure": {"cell": {"a": 3.259, "c": 11.813}, "sites": [["V", "1a", 0, 0, 0], ["Mo", "2c", 0, 0, 0.2641], ["Co", "1b", 0, 0, 0.5], ["P", "2d", "1/3", "2/3", 0.1287], ["P", "2d", "1/3", "2/3", 0.3965]], "relaxed_in": "r²SCAN", "starting_structure": "a calculated one from the Open Quantum Materials Database"}, "values": {"log_moment_slope_with_log_volume": 9.64, "hydrostatic_bulk_modulus_GPa": 180}, "ground_state": {"method": "r²SCAN", "program": "dft", "energy_above_hull_meV_per_atom": 14, "magnetic_order": "antiferromagnetic"}, "notes_on_the_results": {"notes": ["With 2% less and more volume (steps of 0.02 in ln V), and the shape and atoms relaxed, in the same magnetic order, the pressure changes by +3.80 and −3.41 GPa, which is a bulk modulus of 180 GPa. Each 1% of volume changes a by 0.42% and c by 0.15%.", "The integral of the spin density's size, which is 0.17 μB per atom, changes by −19.82% when squeezed and by +18.73% when stretched, so d ln m/d ln V is 9.64."]}, "run_times": {"this_property": ["r²SCAN relaxation in a fixed cell, 7 runs (16 atoms, 396 k-points, spin-polarised): from 53 s (2 steps) to 93 s (4 steps) on 16 vCPUs (AMD EPYC), summing to 8.3 min."]}}